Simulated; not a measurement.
{"formula": "Cr2ZrO8", "space_group": "Pmn2_1", "property": "relaxed structure and formation energy", "method": {"name": "r²SCAN", "program": "dft", "known_error": "On oxides and halides in our tests, it missed measured formation enthalpies by 0.07 eV per atom and volumes by 1% on average. Its competing phases and elements may have used any of our builds. Put on one zero, their energies agreed within 0.13 meV per atom in nine of ten, but about one magnetic run in fifty ended in another state."}, "notes": ["The hull is built from a list of measured and predicted phases of these elements, in the same method. Most of those were relaxed by a learned potential and then loosely by DFT, which in a few left the potential's cell as it was.", "In our tests the cohesive energies of 22 transition metals missed by 0.4 eV per atom on average, and a compound carries its elements' errors in proportion.", "A label such as Cr1 counts that element's sites, in the structure's order.", "In a chromate or an alkali metal's vanadate, the gap in r²SCAN can be too wide, as four were by 15 to 23% in our tests."], "values": {"formation_energy_eV_per_atom": -2.267, "energy_above_hull_meV_per_atom": 0, "cohesive_energy_eV_per_atom": 5.48, "band_gap_eV": 2.61, "gap_is_direct": false, "least_direct_gap_eV": 2.69, "density_g_per_cm3": 2.81, "volume_Å3_per_atom": 17.34, "magnetic_order": "none", "dimensions_of_bonding": 3, "is_polar": true, "nearest_neighbours_Å": {"Cr–O": 1.56, "Zr–O": 2.06}, "neighbours": {"Cr1 and Cr2": "4 O at 1.56 to 1.67 Å [CrO₄ tetrahedron]", "Zr": "6 O (3 at 2.06, 1 at 2.09 and 2 at 2.10 Å) [ZrO₆ octahedron]", "O1, O3, O5 and O6": "1 Cr at 1.66 to 1.67 Å and 1 Zr at 2.06 to 2.10 Å (Cr–O–Zr 147 to 169°)", "O2 and O4": "1 Cr at 1.56 Å"}, "shortest_distances_of_other_pairs_Å": {"Cr–Zr": 3.61}, "lowest_mixture_of_other_formulas": [{"formula": "Cr5O12", "space_group": "Pbcn", "share_of_atoms": 0.618, "formation_energy_eV_per_atom": -1.969, "structure_is_from": "the Materials Project"}, {"formula": "ZrO2", "space_group": "P2_1/c", "share_of_atoms": 0.273, "formation_energy_eV_per_atom": -3.742, "structure_is_from": "the Materials Project"}, {"formula": "O2", "space_group": "C2/m", "share_of_atoms": 0.109, "formation_energy_eV_per_atom": -0.028, "structure_is_from": "the Materials Project"}], "energy_above_that_mixture_meV_per_atom": -26}, "structure": {"cell": {"a": 5.68, "b": 7.622, "c": 8.814}, "sites": [["Cr", "2a", 0, 0.0369, 0], ["Cr", "2a", 0, 0.5852, 0.3233], ["Zr", "2a", 0, 0.2459, 0.6178], ["O", "2a", 0, 0.1021, 0.8203], ["O", "2a", 0, 0.1996, 0.1077], ["O", "2a", 0, 0.4018, 0.4266], ["O", "2a", 0, 0.7477, 0.4317], ["O", "4b", 0.2377, 0.9144, 0.0341], ["O", "4b", 0.2401, 0.5943, 0.2154]], "relaxed_in": "r²SCAN", "before_relaxation": {"source": "a guess, made by putting other elements into another crystal's structure, and relaxing or resizing it with learned potentials", "space_group": "Pmn2_1", "cell": {"a": 5.743, "b": 7.343, "c": 9.071}, "sites": [["Cr", "2a", 0, 0.0315, 0], ["Cr", "2a", 0, 0.5957, 0.3372], ["Zr", "2a", 0, 0.247, 0.6307], ["O", "2a", 0, 0.0852, 0.821], ["O", "2a", 0, 0.2096, 0.0972], ["O", "2a", 0, 0.4129, 0.4472], ["O", "2a", 0, 0.7725, 0.4359], ["O", "4b", 0.2353, 0.907, 0.0396], ["O", "4b", 0.2387, 0.5967, 0.2323]]}}, "notes_on_the_results": {"notes": ["DFT reaches this structure both by itself and after a learned potential has taken the relaxation's first steps. No distortion of lower symmetry was looked for, except any that an order of spins or orbitals brings, so the crystal may be unstable against one.", "Through its 4 O, each Cr shares corners with 3 Zr. Through its 6 O, Zr shares corners with 6 Cr.", "The formation energy is relative to antiferromagnetic bcc Cr, ω-Zr (lower in r²SCAN than its usual form) and O₂ molecules.", "Another structure of this formula, one built by analogy with a form of ZrMo₂O₈, in space group P-3m1, lies 2 meV per atom below the crystal, which counts as a tie, and its volume is about 13% smaller.", "No moments survive from a start with parallel spins.", "The band gap is indirect, from Γ to a point near k = (0.2, 0.5, 0). The least direct gap lies at a point near k = (0, 0.5, 0.17). Here k is in the reciprocal axes of the conventional cell."]}, "run_times": {"relaxation_and_ground_state": ["The learned potential PET-OMat, first guess at the structure, which DFT may not use (22 atoms): 11 s on 4 vCPUs (Intel Xeon).", "r²SCAN single point, 2 runs (22 atoms, 24 k-points, spin-polarised): 31 to 32 s each on 4 vCPUs (AMD EPYC).", "r²SCAN single point (22 atoms, 120 k-points): 16 s on 16 vCPUs (AMD EPYC).", "r²SCAN relaxation, 3 runs (22 atoms, 24 k-points): from 8 s (2 steps) to 25 s (9 steps) on 16 vCPUs (AMD EPYC), summing to 47 s.", "r²SCAN single point with band energies, 2 runs (22 atoms, 24 k-points): 13 s (bands at 26 k-points) and 27 s (bands at 55 k-points) on 16 vCPUs (AMD EPYC).", "r²SCAN single point with band energies (22 atoms, 24 k-points, bands at 7 k-points): 21 s on 4 vCPUs (AMD EPYC).", "Together these used 34 vCPU-minutes."]}}